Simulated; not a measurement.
{"formula": "Ba3MoO6", "space_group": "P2_1/c", "property": "phonon spectrum", "method": {"name": "harmonic phonons by finite displacements in r²SCAN", "program": "Our DFT code for the forces and phonopy 4.13 for the interpolation, with our own scripts for the force constants and sums", "known_error": "In our tests of r²SCAN, 11 of 136 crystals with a measured structure had an imaginary mode, and in 7 crystals whose lowest mode was at 20i to 73i cm⁻¹, VASP's lay within 9 cm⁻¹ of it."}, "notes": ["The force constants are from frozen waves at 8 distinct wavevectors, on a superlattice that is at least 12 Å across.", "The LO–TO splitting is from Born charges and ε∞ found by perturbation theory in our DFT code with r²SCAN.", "The zone's boundary is listed only where a wave doubles the cell.", "The dispersion's lines are in the reciprocal axes of the conventional cell, and run from Γ up to the wave that doubles the primitive cell. A point with * is interpolated, which is least sure for the lowest branches, and can make a real mode imaginary. At ζ = 0 the longitudinal modes have their shift for that direction.", "A negative frequency is an imaginary one.", "Wavevectors q are in the reciprocal axes of the conventional cell.", "The remaining notes are on the crystal's structure and ground state.", "The gap in r²SCAN is typically 20 to 30% too narrow, by our tests."], "caution": "Some of these results are doubtful; see the notes after them.", "structure": {"cell": {"a": 6.138, "b": 6.291, "c": 10.621, "beta": 124.56}, "sites": [["Ba", "2a", 0, 0, 0], ["Ba", "4e", 0.259, 0.0399, 0.7477], ["Mo", "2d", 0.5, 0, 0.5], ["O", "4e", 0.2007, 0.0384, 0.2911], ["O", "4e", 0.2896, 0.6749, 0.0413], ["O", "4e", 0.3901, 0.251, 0.0583]], "relaxed_in": "r²SCAN", "starting_structure": "a calculated one from the Alexandria database"}, "values": {"has_imaginary_modes": true, "most_imaginary_frequency_cm-1": -37, "most_imaginary_at": "q = (1/2, 0, 0)", "highest_frequency_cm-1": 754, "optical_frequencies_at_gamma_cm-1": [55, 58, 62, 69, 75, 81, 83, 84, 90, 92, 96, 100, 110, 111, 112, 114, 120, 120, 129, 139, 151, 151, 151, 156, 157, 192, 196, 207, 211, 217, 218, 242, 273, 308, 318, 324, 348, 351, 378, 394, 399, 403, 407, 409, 436, 463, 467, 476, 487, 489, 495, 511, 511, 540, 596, 752, 754], "frequencies_at_zone_boundary_cm-1": {"q = (1/2, 0, 0)": [-37, 18, 45, 48, 58, 64, 68, 72, 73, 78, 79, 80, 98, 99, 109, 110, 116, 122, 125, 138, 140, 144, 148, 152, 155, 156, 160, 161, 188, 193, 202, 203, 226, 234, 250, 257, 326, 328, 331, 337, 381, 384, 396, 403, 409, 415, 425, 430, 480, 484, 490, 494, 503, 503, 508, 512, 654, 662, 749, 749], "q = (0, 1/2, 1/2)": [-30, -30, 56, 56, 60, 60, 68, 68, 69, 69, 82, 82, 104, 104, 116, 116, 121, 121, 134, 134, 139, 139, 144, 144, 156, 156, 161, 161, 192, 192, 212, 212, 229, 229, 265, 265, 327, 327, 340, 340, 388, 388, 396, 396, 399, 399, 421, 421, 487, 487, 489, 489, 502, 502, 513, 513, 658, 658, 749, 749], "q = (1/2, 1/2, 0)": [21, 21, 51, 51, 59, 59, 64, 64, 68, 68, 76, 76, 93, 93, 98, 98, 120, 120, 125, 125, 142, 142, 148, 148, 156, 156, 167, 167, 192, 192, 213, 213, 226, 226, 251, 251, 340, 340, 357, 357, 366, 366, 392, 392, 415, 415, 426, 426, 475, 475, 487, 487, 522, 522, 527, 527, 610, 610, 751, 751], "q = (0, 0, 1/2)": [34, 34, 40, 40, 62, 62, 78, 78, 85, 85, 87, 87, 94, 94, 104, 104, 111, 111, 116, 116, 137, 137, 147, 147, 153, 153, 163, 163, 199, 199, 210, 210, 214, 214, 263, 263, 319, 319, 342, 342, 390, 390, 395, 395, 404, 404, 422, 422, 470, 470, 490, 490, 498, 498, 514, 514, 645, 645, 752, 752], "q = (1/2, 1/2, 1/2)": [38, 38, 44, 44, 57, 57, 67, 67, 76, 76, 78, 78, 91, 91, 95, 95, 102, 102, 123, 123, 131, 131, 151, 151, 153, 153, 167, 167, 202, 202, 202, 202, 223, 223, 246, 246, 337, 337, 343, 343, 378, 378, 401, 401, 404, 404, 431, 431, 468, 468, 484, 484, 517, 517, 537, 537, 598, 598, 752, 752], "q = (0, 1/2, 0)": [40, 40, 48, 48, 55, 55, 65, 65, 70, 70, 84, 84, 94, 94, 116, 116, 122, 122, 134, 134, 135, 135, 147, 147, 148, 148, 172, 172, 190, 190, 210, 210, 232, 232, 259, 259, 337, 337, 341, 341, 376, 376, 397, 397, 411, 411, 418, 418, 476, 476, 495, 495, 508, 508, 514, 514, 644, 644, 749, 749], "q = (1/2, 0, 1/2)": [46, 46, 48, 48, 52, 52, 64, 64, 74, 74, 87, 87, 92, 92, 106, 106, 116, 116, 129, 129, 137, 137, 148, 148, 154, 154, 166, 166, 188, 188, 214, 214, 220, 220, 253, 253, 326, 326, 346, 346, 379, 379, 394, 394, 420, 420, 424, 424, 486, 486, 490, 490, 494, 494, 517, 517, 646, 646, 750, 750]}, "dispersion_cm-1": {"(ζ, 0, 0)": {"ζ = 0": [0, 0, 0, 58, 58, 62, 69, 75, 81, 83, 86, 90, 96, 100, 102, 110, 112, 113, 114, 120, 129, 139, 141, 151, 151, 151, 156, 187, 192, 196, 207, 212, 217, 218, 242, 273, 308, 319, 345, 351, 378, 394, 396, 399, 403, 407, 409, 436, 464, 467, 487, 489, 492, 511, 511, 540, 596, 665, 751, 754], "ζ = 1/4*": [14, 30, 45, 46, 53, 59, 71, 74, 78, 79, 87, 91, 98, 99, 101, 113, 113, 116, 122, 124, 135, 135, 139, 148, 148, 160, 161, 181, 190, 202, 204, 211, 218, 222, 250, 265, 315, 322, 336, 349, 380, 381, 394, 399, 408, 417, 418, 430, 473, 475, 489, 491, 497, 509, 512, 519, 629, 660, 751, 753], "ζ = 1/2": [-37, 18, 45, 48, 58, 64, 68, 72, 73, 78, 79, 80, 98, 99, 109, 110, 116, 122, 125, 138, 140, 144, 148, 152, 155, 156, 160, 161, 188, 193, 202, 203, 226, 234, 250, 257, 326, 328, 331, 337, 381, 384, 396, 403, 409, 415, 425, 430, 480, 484, 490, 494, 503, 503, 508, 512, 654, 662, 749, 749]}, "(0, ζ, 0)": {"ζ = 0": [0, 0, 0, 55, 58, 64, 69, 75, 81, 83, 84, 91, 92, 96, 100, 110, 111, 114, 120, 120, 129, 138, 139, 151, 151, 154, 157, 183, 194, 196, 209, 211, 217, 218, 245, 273, 318, 324, 346, 348, 378, 383, 394, 399, 403, 407, 409, 436, 463, 476, 483, 489, 495, 511, 511, 540, 596, 661, 751, 754], "ζ = 1/4*": [27, 33, 51, 54, 57, 60, 64, 66, 81, 84, 84, 88, 89, 98, 100, 109, 113, 115, 125, 127, 131, 141, 141, 150, 152, 155, 158, 180, 191, 194, 212, 213, 220, 229, 250, 268, 324, 329, 344, 356, 364, 387, 395, 400, 406, 407, 410, 430, 468, 481, 483, 494, 499, 508, 516, 531, 610, 659, 750, 753], "ζ = 1/2": [40, 40, 48, 48, 55, 55, 65, 65, 70, 70, 84, 84, 94, 94, 116, 116, 122, 122, 134, 134, 135, 135, 147, 147, 148, 148, 172, 172, 190, 190, 210, 210, 232, 232, 259, 259, 337, 337, 341, 341, 376, 376, 397, 397, 411, 411, 418, 418, 476, 476, 495, 495, 508, 508, 514, 514, 644, 644, 749, 749]}, "(0, 0, ζ)": {"ζ = 0": [0, 0, 0, 58, 58, 62, 69, 75, 81, 83, 87, 90, 96, 100, 101, 110, 112, 112, 114, 120, 120, 139, 151, 151, 151, 153, 156, 184, 192, 196, 207, 211, 217, 222, 242, 273, 308, 324, 348, 351, 378, 386, 394, 399, 403, 407, 409, 436, 467, 468, 487, 489, 493, 511, 511, 540, 596, 662, 751, 754], "ζ = 1/4*": [20, 22, 47, 48, 54, 61, 71, 76, 78, 84, 85, 96, 98, 99, 102, 106, 111, 112, 117, 118, 126, 139, 147, 149, 152, 153, 157, 177, 195, 199, 208, 209, 215, 219, 250, 271, 311, 323, 343, 348, 384, 389, 394, 398, 403, 406, 412, 432, 468, 470, 488, 489, 495, 507, 511, 526, 617, 659, 751, 753], "ζ = 1/2": [34, 34, 40, 40, 62, 62, 78, 78, 85, 85, 87, 87, 94, 94, 104, 104, 111, 111, 116, 116, 137, 137, 147, 147, 153, 153, 163, 163, 199, 199, 210, 210, 214, 214, 263, 263, 319, 319, 342, 342, 390, 390, 395, 395, 404, 404, 422, 422, 470, 470, 490, 490, 498, 498, 514, 514, 645, 645, 752, 752]}}, "density_of_states": {"bin_width_cm-1": 40, "percent_of_modes": [3, 13, 13, 14, 7, 7, 3, 0, 6, 6, 7, 3, 9, 1, 0, 2, 2, 0, 3], "percent_imaginary": 0.6}, "mean_frequency_cm-1": null, "zero_point_energy_meV_per_atom": null, "vibrational_entropy_J_per_K_mol_atoms": null, "isochoric_heat_capacity_J_per_K_mol_atoms": null}, "ground_state": {"method": "r²SCAN", "program": "our DFT code", "energy_above_hull_meV_per_atom": 23, "magnetic_order": "none"}, "notes_on_the_results": {"notes": ["There are imaginary modes at 2 of the 8 wavevectors that were calculated. The lowest calculated mode is 37i cm⁻¹ at q = (1/2, 0, 0). It has 69% of its kinetic energy on Ba and 31% on O. O moves furthest. So the crystal would distort at 0 K, unless zero-point motion prevents it. Heat can make such a structure stable, which harmonic phonons can't show.", "The optical frequencies at Γ are without the shift of the longitudinal modes, which takes none above the highest.", "The sums over the modes don't count as values, since they need every mode to be real. With every imaginary mode, which is 0.6% of all, taken as a real one of the same size, the sums over the zone give a mean frequency of 265 cm⁻¹, a zero-point energy of 49.3 meV per atom, and at 298 K an entropy of 28.8 and a heat capacity of 21.0 J/(K·mol of atoms). The lowest gap in the spectrum runs from 234 to 242 cm⁻¹."]}, "run_times": {"this_property": ["Our DFT code, r²SCAN single point (20 atoms, 64 k-points): 34 s on 4 vCPUs (AMD EPYC).", "Our DFT code, r²SCAN single point, 145 runs: from 10 s (20 atoms, 64 k-points) to 38 s (40 atoms, 32 k-points) on 16 vCPUs (AMD EPYC), summing to 57 min.", "Our DFT code, r²SCAN DFPT permittivity and Born charges with their ground state (20 atoms, 48 k-points, further k-points of its own for the field's response): 84 s on 4 vCPUs (Intel Xeon Platinum 8375C).", "phonopy, phonon spectrum and thermal properties from given force constants (20 atoms): 15 s on 4 vCPUs (Intel Xeon).", "phonopy, phonon density of states from given force constants (20 atoms): 5 s on 4 vCPUs (Intel Xeon).", "phonopy, phonon dispersion from given force constants (20 atoms): 2 s on 4 vCPUs (Intel Xeon).", "Together these used 15 vCPU-hours."]}}